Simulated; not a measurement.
{"formula": "Rb2CePd3F12", "space_group": "R-3m", "property": "refractive index and optical absorption", "method": {"name": "r²SCAN by independent particles, moved to HSE06's gap, without excitons, local fields, phonons or spin–orbit coupling", "program": "dft", "known_error": "In our tests on 54 crystals with direct gaps over 1.2 eV, it missed the refractive index measured below the gap by 3% on average, while Abbe numbers were about a quarter too high, and absorption near the edge was often only half the measured."}, "notes": ["If this gap lies between the filled and the empty d levels of Pd, excitations within that shell can absorb light far below it.", "The onsets share the error of HSE06's gap. In our three tests on gaps that end in an empty f level, HSE06 without spin–orbit coupling lay 0 to 1.1 eV above the measured optical gap.", "Coordinates of k are in the reciprocal axes of the conventional cell.", "The remaining notes are on the crystal's structure and ground state.", "In our tests on compounds of Rh, Ir, Pd, Pt or Au with oxygen or a halogen, the gap in r²SCAN was typically 30 to 50% narrower than HSE06's, which may itself be too wide."], "caution": "Some of these results are doubtful; see the notes after them.", "values": {"refractive_index_at_long_wavelengths": 1.67, "electronic_permittivity": 2.79, "refractive_index_at_589_nm": 1.72, "refractive_index_at_589_nm_by_polarisation": {"across c": 1.8, "along c": 1.57}, "birefringence_at_long_wavelengths": 0.183, "birefringence_at_589_nm": 0.229, "abbe_number": 15, "onset_of_direct_absorption_at_1_per_μm_eV": 3.27, "onset_above_band_gap_eV": 0.12, "onset_of_direct_absorption_at_10_per_μm_eV": 3.51, "direct_absorption_at_589_nm_per_μm": 0, "efficiency_of_an_ideal_solar_cell_0.5_μm_thick_by_direct_absorption_percent": 2.3}, "structure": {"cell": {"a": 6.64, "c": 24.83}, "sites": [["Rb", "6c", 0, 0, 0.3762], ["Ce", "3a", 0, 0, 0], ["Pd", "9d", 0.5, 0, 0.5], ["F", "18h", 0.1438, 0.8562, 0.2], ["F", "18h", 0.1591, 0.8409, 0.9542]], "relaxed_in": "r²SCAN", "starting_structure": "a calculated one from the Alexandria database"}, "ground_state": {"method": "r²SCAN", "program": "dft", "energy_above_hull_meV_per_atom": 108, "magnetic_order": "none"}, "notes_on_the_results": {"notes": ["Every transition is moved up by 1.81 eV, which makes the least direct gap 3.27 eV, as in HSE06. The band gap in HSE06 is 3.16 eV, and without phonons nothing is absorbed between the two.", "The transition across r²SCAN's least direct gap, at a point near k = (0.1, 0.1, 1.5), is weak: its Kane energy 2|p|²/m is 0.01 eV, as a mean over polarisations (0.02 across c and 0.00 along c). No transition at that point up to 3.0 eV higher has a mean Kane energy of 1 eV.", "The polarisations' onsets lie close together: their spread, from where one reaches 1 per μm to where all do, is 0.03 eV.", "Up to 10 eV, the mean ε₂, smoothed by 0.1 eV, has 7 peaks, of which the lowest in energy and the most prominent are 0.72 at 3.5 eV, 2.9 at 4.3 eV, 1.8 at 7.1 eV and 3.9 at 8.5 eV.", "Sunlight (AM1.5G) offers 1.2 mA/cm² above the band gap of 3.16 eV, of which a film 500 nm thick on a mirror, with no reflection at its front, absorbs 0.9 by direct transitions. With only the radiative loss of a perfect absorber with that gap, a film's efficiency would be 2.3%. That is as uncertain as the absorption near the edge.", "The shift exceeds the gap that it corrects, so the strength of the absorption near the edge is uncertain. r²SCAN misplaces the f levels of Ce, so the transitions from or to them are unreliable.", "Spin–orbit coupling, which is left out, narrows the band gap by 0.08 eV, and may move the onsets by as much."]}, "run_times": {"this_property": ["HSE06 single point with band energies (18 atoms, 4×4×4 k-mesh, bands at 2 k-points): 2.2 min on 16 vCPUs (Intel Xeon).", "r²SCAN single point with independent-particle optics (18 atoms, 108 k-points, 175 bands, k·p interpolation between the k-points): 2.0 min on 4 vCPUs (Intel Xeon).", "r²SCAN single point with independent-particle optics (18 atoms, 108 k-points, 1 k-point for the optics, 52 empty bands): 40 s on 4 vCPUs (Intel Xeon).", "Together these used 47 vCPU-minutes."]}}